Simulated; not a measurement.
{"formula": "Mo2Cr", "space_group": "P-3m1", "property": "plasma frequency and Fermi velocity", "method": {"name": "r²SCAN", "program": "The DFT code and BoltzTraP2 26.3.1", "known_error": "In our tests on 28 metals, its plasma frequencies missed the measured ones by 13% in the median and were mostly too high, most of all in the magnets Fe and FeSn, at 1.7 and 2.6 times the measured."}, "notes": ["BoltzTraP2 interpolated the bands from 606 irreducible k-points. The sums over the Fermi surface are at 300 K, without spin–orbit coupling. The plasma frequency is Drude's, unscreened. All electrons are taken to have one mean free path λ, which isn't calculated. Correlations that make electrons heavier are left out.", "These are the figures of the magnetic order that is given, and can change much with that order.", "The remaining notes are on the crystal's structure and ground state.", "r²SCAN puts the magnetic metals Cr, Fe and Co too low in energy beside many of their compounds, so one that has been made can seem unstable, most of all where that element is among its competing phases.", "r²SCAN can give a metal moments that are too large, or that the real one lacks, and can choose the wrong order."], "structure": {"cell": {"a": 4.382, "c": 2.668}, "sites": [["Mo", "2d", "1/3", "2/3", 0.3431], ["Cr", "1a", 0, 0, 0]], "relaxed_in": "r²SCAN", "starting_structure": "a calculated one from the Alexandria database"}, "values": {"plasma_frequency_eV": 5.04, "rms_fermi_velocity_1e5_m_per_s": 6.66, "resistivity_times_mean_free_path_1e-16_ohm_m2": 13.3, "lowest_plasma_frequency_eV": 4.92, "highest_plasma_frequency_eV": 5.28, "resistivity_times_mean_free_path_along_best_axis_1e-16_ohm_m2": 11.9, "resistivity_times_mean_free_path_along_worst_axis_1e-16_ohm_m2": 14.0}, "ground_state": {"method": "r²SCAN", "program": "dft", "energy_above_hull_meV_per_atom": 106, "magnetic_order": "antiferromagnetic"}, "notes_on_the_results": {"notes": ["The plasma frequency is 4.92 eV in the ab plane and 5.28 along c, with a root mean square of 5.04. On their own k-mesh, these sums have 0.32 states per eV and atom at the Fermi level.", "The resistivity times λ is 14.0 × 10⁻¹⁶ Ω m² in the ab plane and 11.9 along c, with a harmonic mean of 13.3."]}, "run_times": {"this_property": ["r²SCAN single point with band energies, 5 runs (6 atoms, 972 k-points, spin-polarised): from 11 s (bands at 101 k-points) to 22 s (bands at 606 k-points) on 16 vCPUs (Intel Xeon), summing to 76 s.", "BoltzTraP2, band interpolation and Boltzmann transport, 3 runs (6 atoms, 8 bands): from 13 s (606 irreducible k-points) to 15 s (231 irreducible k-points) on 4 vCPUs (AMD EPYC), summing to 43 s.", "Together these used 23 vCPU-minutes."]}}